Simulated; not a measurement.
{"formula": "CdCoF6", "space_group": "R-3", "property": "magnetic ordering temperature, exchange couplings and magnons", "method": {"name": "r²SCAN+U (U = 2.3 eV on Co) fit to collinear orders' energies, with a classical Monte Carlo", "program": "The DFT code and UppASD 6.0.2", "known_error": "On oxides and fluorides with a U it was mostly too low, and came within a quarter of the measured ordering temperature for 7 of 9 in our first test but only 1 of 11 in a second, where it gave 0.1 to 2 times the measured one, and it was far too high for a ferromagnetic iodide."}, "notes": ["These values belong to the calculated collinear order, which may well not be the real one, and another order would have others.", "The couplings are from the energies of collinear orders, with the relaxed crystal held. 18 runs were made, in cells of up to 32 atoms. The k-meshes have 24 to 60 points.", "The model leaves out anisotropy, which can hold a collinear order against a small gain.", "The Curie–Weiss temperature is much rougher than an ordering temperature, and can have the wrong sign where couplings compete.", "A coupling's neighbours are the number of such pairs that an atom of its first site has, on average.", "With the same couplings, quantum spins S would have mean-field and Curie–Weiss temperatures (S + 1)/S times as large as these classical ones.", "With a U the couplings and magnons may still be too strong. Classical spins order too low, which can hide that in the temperature.", "The remaining notes are on the crystal's structure and ground state.", "In our tests on five chlorides and bromides, the gap in r²SCAN with a U was up to 1.5 eV too narrow. We have tested no fluoride, whose gap may be several eV too narrow.", "r²SCAN+U can choose the wrong magnetic order, or give one to a crystal that really has none."], "caution": "Some of these results are doubtful; see the notes after them.", "structure": {"cell": {"a": 5.021, "c": 13.726}, "sites": [["Cd", "3a", 0, 0, 0], ["Co", "3b", 0, 0, 0.5], ["F", "18f", 0.0145, 0.2982, 0.4253]], "relaxed_in": "r²SCAN+U (U = 2.3 eV on Co)", "starting_structure": "a calculated one, made by putting other elements into a structure from the Materials Project or the Crystallography Open Database and relaxing it with the learned potential PET-OMat"}, "values": {"neel_temperature_K": null, "mean_field_temperature_K": null, "curie_weiss_temperature_K": -2.6, "model_keeps_the_order": false, "magnon_bandwidth_meV": null, "mean_spins_with_what_they_induce_μB": {"Co": 1.0}, "chief_couplings": [{"pair": "Co–Co", "distance_Å": 5.02, "neighbours": 6, "spins": "parallel", "J_meV": -0.04}, {"pair": "Co–Co", "distance_Å": 5.42, "neighbours": 6, "spins": "opposed", "J_meV": -0.06}, {"pair": "Co–Co", "distance_Å": 7.39, "neighbours": 6, "spins": "opposed", "J_meV": -0.02}, {"pair": "Co–Co", "distance_Å": 8.7, "neighbours": 6, "spins": "parallel", "J_meV": 0.0}]}, "ground_state": {"method": "r²SCAN+U", "program": "dft", "energy_above_hull_meV_per_atom": 0, "magnetic_order": "antiferromagnetic", "kind_of_order_is_decided_in_this_method": false}, "notes_on_the_results": {"notes": ["They are fitted to E = −Σ J e·e over pairs of unit vectors, so a positive J favours parallel spins. There are 6 couplings, out to 8.9 Å, which take in those of longer bonds. Of the couplings, 2 are too small to tell from none, and taken as none. The fit misses the energies by 0.00 meV per spin, where those energies span 0.43 meV per spin.", "All of one atom's couplings add up to: Co +0.18 meV. In such a sum each counts as positive where it favours this order. In the model, parallel spins lie 0.43 meV per spin above this order, with the structure held.", "Cooled in UppASD, the model ends in a spiral or canted state, under 0.01 meV per spin below this order. That gain is 1.8% of the cooled state's energy. In that state the Co–Co pairs at 5.02 Å that are parallel in this order have a mean cosine of +0.47, and the Co–Co pairs at 7.39 Å that are opposed in this order have a mean cosine of −0.33.", "In a classical Monte Carlo (UppASD) the cooled state orders at 0.23 K, against 0.71 K in mean field. Since that state isn't the collinear order that was calculated, neither of its temperatures is given as a value. In one direction the order has next to no stiffness, so the Monte Carlo's figure depends much on the shape of the sample that was simulated, and isn't given as a value.", "The remaining notes are on the crystal's structure and ground state.", "The magnetic order is undecided, since the lowest states are too close to rank with confidence.", "The gap depends on the order: in r²SCAN+U and on the same k-points, another state, with a net moment of 1.0 μB per formula unit, has a gap that is 0.08 eV narrower."]}, "run_times": {"this_property": ["r²SCAN+U single point, 2 runs (16 atoms, 49 k-points, spin-polarised): 11 to 21 s each on 4 vCPUs (Intel Xeon).", "r²SCAN+U single point, 16 runs (spin-polarised): from 7 s (32 atoms, 24 k-points) to 40 s (32 atoms, 30 k-points) on 16 vCPUs, summing to 5.4 min.", "UppASD, classical Heisenberg Monte Carlo temperature scan with the model's ground state (2 spins and 24 couplings per cell, supercells of some thousands of spins): 42 s on 16 vCPUs (AMD EPYC).", "Together these used 1.7 vCPU-hours."]}}